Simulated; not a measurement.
{"material": "amorphous Al₇₉Si₂₁ oxide", "family": "silicate glasses and oxynitrides", "design": {"base": "Al", "second": "Si", "second_percent": 21, "third": null, "third_percent": 0, "fourth": null, "fourth_percent": 0, "nitrogen": 0}, "nominal_atomic_percent": {"Al": 30.33, "O": 61.61, "Si": 8.06}, "method": "One cell of this glass, which learned potentials quenched from the melt and DFT then relaxed. One cell's values scatter about the glass's. Springs kept the hot anions from pairing. So fast a quench leaves more disorder than a real glass has, and the composition may really crystallise or unmix. VASP then calculated the cells in r²SCAN+rVV10 at one k-point, without spin. A cell counts as relaxed if no force is over 0.15 eV/Å. A learned potential proposes how the ions follow a strain or a field, and directions in which it slides are pinned. That can leave one cell's modulus a fifth too high. The moduli are Voigt's averages, an upper bound. Neighbours are counted within 1.32 times the cation's usual distance to its three nearest anions, and their means are over the cations. The mean bond length averages each kind of bond's median. The formation energy is from the elements' crystals and molecules, whose runs had their own cutoff and k-meshes, with no correction. The electrons' responses are plain r²SCAN's. The spectrum is of independent electrons on a finer mesh, with the empty bands raised by HSE06's shift. Tauc's line is fitted where α is 30,000 to 200,000 per cm, and no gap is given where it ends well below the cells' lowest transitions. The index is at 633 nm, from ε∞ in a finite field, with that spectrum's dispersion.", "check_against_measurements": {"summary": "Against measurements on dense films and bulk glasses of oxides and oxynitrides, this method's mean error, and its root-mean-square error in a change, were: density 1% low and 5% (45 cases); Young's modulus 18% low and 21% (29 cases); index 1% high and 3% (34 cases); dielectric constant κ 3% low and 37% (76 cases); Tauc gap 13% low and 23% (31 cases, and 1 with no value). Over amorphous materials of all sorts, they were 1% high and 2% for 50 bond lengths, and 1% high and 13% for 53 coordination numbers. No formation energy or thermal conductivity was compared.", "properties": {"density": {"bar": "met", "least_change_taken_as_resolved": "12%"}, "Young's modulus": {"bar": "missed, with an error in a change of 21% (23% among films), against a bar of 11% and 64% for predicting no change", "least_change_taken_as_resolved": "26%"}, "refractive index": {"bar": "missed, with an error in a change of 4.1% among films, against a bar of 3.5% and 19% for predicting no change", "least_change_taken_as_resolved": "7%"}, "dielectric constant κ": {"bar": "missed, with an error in a change of 37% (45% among films), against a bar of 15% and 90% for predicting no change", "least_change_taken_as_resolved": "45%"}, "Tauc gap": {"bar": "missed, with an error in a change of 23%, against a bar of 9% and 39% for predicting no change", "least_change_taken_as_resolved": "26%"}, "mean bond length": {"bar": "missed, with an error in a change of 2.7% among films, against a bar of 2% and 22% for predicting no change", "least_change_taken_as_resolved": "4%"}, "mean coordination number": {"bar": "missed, with an error in a change of 13% (15% among films), against a bar of 10% and 69% for predicting no change", "least_change_taken_as_resolved": "17%"}}}, "atoms_in_the_cell": {"Al": 30, "O": 61, "Si": 8}, "density_g_per_cm3": 3.069, "mean_coordination": 4.447, "mean_bond_length_angstrom": 1.779, "formation_energy_ev_per_atom": -3.149, "static_dielectric_constant": 7.897, "refractive_index": 1.654, "tauc_gap_ev": 5.895, "electronic_dielectric_constant": 2.699, "hse06_gap_between_levels_at_gamma_ev": 5.513, "failures": ["It gave no elastic constants. They came out unstable, which this method's noise can cause."], "structure_from_the_learned_potential": {"cubic_cell_side_angstrom": 10.291, "positions_angstrom": {"Al": [[5.089, 1.938, 9.443], [8.231, 3.997, 7.428], [7.351, 10.107, 8.997], [1.893, 9.82, 7.535], [1.221, 3.783, 2.167], [0.219, 1.936, 0.112], [6.794, 6.317, 2.445], [9.674, 1.272, 7.534], [7.589, 2.776, 9.784], [4.37, 8.79, 9.155], [2.438, 1.291, 9.504], [2.924, 6.524, 7.418], [0.598, 7.008, 8.784], [9.555, 7.938, 3.673], [0.861, 6.977, 1.578], [5.145, 4.672, 4.747], [3.978, 0.303, 5.153], [6.306, 1.905, 6.236], [1.798, 9.701, 1.842], [8.612, 9.229, 6.085], [5.045, 9.127, 1.962], [2.576, 2.96, 4.309], [5.498, 9.093, 6.784], [10.246, 3.391, 5.037], [0.958, 0.291, 4.834], [6.545, 6.532, 6.826], [2.18, 4.642, 10.048], [8.113, 5.118, 4.477], [6.974, 5.667, 9.881], [2.093, 5.89, 4.188]], "O": [[8.815, 3.528, 3.796], [1.697, 6.236, 5.994], [3.653, 4.522, 0.584], [9.538, 2.932, 6.675], [1.564, 2.985, 9.822], [3.899, 2.396, 8.221], [7.085, 2.642, 7.611], [3.169, 10.061, 8.799], [3.527, 4.615, 4.13], [9.714, 7.78, 5.54], [4.881, 8.456, 0.437], [3.852, 5.021, 7.347], [7.1, 1.31, 4.821], [8.207, 0.098, 7.48], [7.737, 3.207, 1.245], [1.378, 8.182, 7.793], [7.449, 5.113, 6.22], [5.79, 3.499, 9.874], [5.273, 6.408, 5.43], [3.587, 10.252, 2.238], [3.184, 7.246, 3.967], [8.115, 4.45, 9.167], [6.244, 10.16, 2.68], [2.538, 3.056, 6.095], [10.088, 0.054, 6.116], [5.555, 7.58, 2.959], [0.699, 6.773, 3.348], [5.067, 2.834, 2.124], [8.319, 9.347, 4.267], [9.803, 6.218, 7.666], [0.918, 1.993, 4.512], [9.15, 1.892, 9.316], [1.205, 4.266, 3.864], [2.007, 8.155, 1.123], [2.48, 2.596, 2.381], [2.422, 10.199, 5.853], [10.061, 7.064, 10.282], [5.141, 0.584, 6.464], [5.153, 3.312, 5.937], [1.296, 0.615, 0.58], [6.326, 6.409, 8.503], [9.747, 5.156, 5.338], [1.224, 5.218, 1.177], [1.045, 0.941, 8.224], [4.799, 8.981, 5.038], [2.013, 5.96, 8.901], [6.634, 1.194, 9.796], [0.951, 9.65, 3.397], [8.428, 9.171, 9.938], [5.859, 9.416, 8.468], [9.546, 8.338, 1.949], [7.629, 6.9, 0.824], [8.238, 6.609, 3.508], [7.046, 8.203, 6.416], [6.008, 5.328, 1.155], [4.115, 7.896, 7.541], [10.163, 2.787, 1.66], [3.865, 1.622, 4.015], [3.864, 1.562, 0.379], [8.548, 1.107, 2.68], [6.492, 4.908, 3.673]], "Si": [[4.674, 7.512, 4.35], [8.675, 2.675, 2.39], [8.822, 7.979, 0.579], [3.789, 3.467, 6.98], [5.084, 4.005, 0.984], [3.845, 1.684, 2.171], [7.476, 0.312, 3.605], [0.051, 6.414, 6.171]]}}, "structure_relaxed_by_dft": {"cubic_cell_side_angstrom": 10.284, "positions_angstrom": {"Al": [[5.088, 1.923, 9.437], [8.228, 3.997, 7.426], [7.345, 10.099, 8.99], [1.882, 9.82, 7.532], [1.219, 3.779, 2.16], [0.226, 1.934, 0.095], [6.789, 6.315, 2.445], [9.665, 1.272, 7.526], [7.581, 2.775, 9.771], [4.358, 8.774, 9.151], [2.448, 1.299, 9.489], [2.921, 6.515, 7.414], [0.59, 7.008, 8.784], [9.542, 7.929, 3.674], [0.873, 6.969, 1.576], [5.141, 4.659, 4.74], [3.975, 0.303, 5.157], [6.302, 1.907, 6.235], [1.798, 9.702, 1.836], [8.605, 9.223, 6.084], [5.039, 9.114, 1.96], [2.568, 2.956, 4.306], [5.494, 9.087, 6.782], [10.237, 3.39, 5.031], [0.96, 0.291, 4.833], [6.541, 6.522, 6.817], [2.186, 4.647, 10.037], [8.107, 5.111, 4.468], [6.978, 5.673, 9.879], [2.088, 5.884, 4.182]], "O": [[8.809, 3.524, 3.79], [1.7, 6.229, 5.993], [3.659, 4.531, 0.58], [9.531, 2.932, 6.671], [1.573, 2.991, 9.817], [3.889, 2.385, 8.222], [7.079, 2.646, 7.61], [3.166, 10.053, 8.791], [3.522, 4.607, 4.133], [9.706, 7.777, 5.538], [4.868, 8.427, 0.44], [3.851, 5.013, 7.355], [7.096, 1.318, 4.814], [8.194, 0.1, 7.469], [7.717, 3.197, 1.242], [1.358, 8.186, 7.792], [7.446, 5.104, 6.211], [5.783, 3.489, 9.86], [5.269, 6.394, 5.429], [3.587, 10.24, 2.232], [3.182, 7.231, 3.955], [8.113, 4.451, 9.164], [6.242, 10.148, 2.672], [2.526, 3.056, 6.094], [10.084, 0.056, 6.116], [5.556, 7.578, 2.962], [0.695, 6.769, 3.34], [5.068, 2.831, 2.128], [8.314, 9.341, 4.269], [9.79, 6.213, 7.666], [0.915, 1.992, 4.508], [9.141, 1.896, 9.302], [1.202, 4.262, 3.859], [1.999, 8.159, 1.105], [2.477, 2.599, 2.38], [2.42, 10.197, 5.857], [10.055, 7.055, 0.007], [5.145, 0.585, 6.46], [5.146, 3.305, 5.934], [1.304, 0.623, 0.581], [6.329, 6.405, 8.496], [9.743, 5.153, 5.328], [1.235, 5.218, 1.178], [1.039, 0.949, 8.227], [4.788, 8.971, 5.043], [2.004, 5.958, 8.89], [6.634, 1.19, 9.795], [0.971, 9.644, 3.398], [8.433, 9.16, 9.915], [5.847, 9.41, 8.468], [9.527, 8.36, 1.958], [7.628, 6.899, 0.831], [8.233, 6.605, 3.507], [7.041, 8.195, 6.41], [6.019, 5.32, 1.153], [4.105, 7.884, 7.535], [10.155, 2.789, 1.644], [3.854, 1.615, 4.013], [3.865, 1.562, 0.383], [8.55, 1.102, 2.673], [6.485, 4.903, 3.667]], "Si": [[4.67, 7.503, 4.349], [8.671, 2.672, 2.378], [8.818, 7.981, 0.587], [3.784, 3.461, 6.98], [5.088, 4.001, 0.982], [3.841, 1.683, 2.17], [7.474, 0.313, 3.601], [0.05, 6.409, 6.169]]}}, "run_times": ["melt and quench on the learned potential PET-MAD-S 1.6, 3 runs (99 atoms): 6,150 to 8,168 s each on 4 vCPUs (AMD EPYC).", "r²SCAN+rVV10 relaxation in VASP, 6 runs (99 atoms): 148 to 350 s each on 16 vCPUs (AMD EPYC, Intel Xeon).", "r²SCAN response to a field in VASP, 4 runs (99 atoms): 335 to 929 s each on 16 vCPUs (AMD EPYC, Intel Xeon).", "r²SCAN+rVV10 force constants in VASP, 4 runs (99 atoms): 301 to 531 s each on 16 vCPUs (AMD EPYC, Intel Xeon).", "r²SCAN+rVV10 elastic constants in VASP, with no result: 936 s on 16 vCPUs (AMD EPYC).", "HSE06 levels in VASP, 4 runs (99 atoms): 76 to 157 s each on 16 vCPUs (AMD EPYC, Intel Xeon).", "r²SCAN optical spectrum in VASP, 4 runs (99 atoms): 220 to 509 s each on 16 vCPUs (AMD EPYC, Intel Xeon).", "melt and quench on the learned potential PET-MAD-S 1.6 (with VASP's single points, to correct its pressure), 3 runs (99 atoms): 5,787 to 6,847 s each on 4 vCPUs (AMD EPYC).", "r²SCAN+rVV10 elastic constants in VASP, 5 runs (99 atoms): 764 to 857 s each on 16 vCPUs (AMD EPYC)."]}